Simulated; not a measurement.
{"formula": "LaNi2SnN", "space_group": "Cmcm", "property": "Bader charges", "method": {"name": "r²SCAN, with Bader's analysis of the density", "program": "our DFT code", "known_error": "In our tests on over 100 crystals, our DFT code's and VASP's mean charges of an element differed by 0.01 e in the median, and by about 0.3 e at most, in perchlorates, where our DFT code's match a calculation with all the electrons."}, "notes": ["A Bader charge is not an oxidation state: in a salt it's usually smaller, and in an alloy it also counts how the atoms share the space.", "Our own script averages the atoms' charges, and gives any maximum of the density on a bond between two like atoms of a non-metal or metalloid to those atoms.", "Electrons between the atoms, as in an electride, count as an atom's unless the density has a maximum there.", "The values leave out spin–orbit coupling."], "values": {"mean_charges_e": {"La": 1.69, "Ni": -0.09, "Sn": -0.02, "N": -1.5}, "mean_basin_volumes_Å3": {"La": 19.6, "Ni": 14.3, "Sn": 21.2, "N": 12.4}}, "structure": {"cell": {"a": 3.737, "b": 12.169, "c": 7.192}, "sites": [["La", "4c", 0, 0.4665, 0.25], ["Ni", "8f", 0, 0.1513, 0.0494], ["Sn", "4c", 0, 0.7346, 0.25], ["N", "4a", 0, 0, 0]], "relaxed_in": "r²SCAN", "starting_structure": "a calculated one from the Alexandria database"}, "ground_state": {"method": "r²SCAN", "program": "our DFT code", "energy_above_hull_meV_per_atom": 94, "magnetic_order": "none"}, "run_times": {"this_property": ["Our DFT code, r²SCAN single point with Bader charges (10 atoms, 540 k-points): 58 s on 4 vCPUs (Intel Xeon)."]}}